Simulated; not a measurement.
{"formula": "Mg3Pd4Pt3P2", "space_group": "Cmmm", "property": "relaxed structure and formation energy", "method": {"name": "r²SCAN", "program": "our DFT code", "known_error": "On alloys and other crystals with few anions or none in our tests, it missed measured formation enthalpies by 0.05 eV per atom and volumes by 1.5% on average. Its competing phases and elements may have used any of our builds. Put on one zero, their energies agreed within 0.13 meV per atom in nine of ten, but about one magnetic run in fifty ended in another state."}, "notes": ["A learned potential took the relaxation's first steps, and DFT finished it. No distortion of lower symmetry was looked for, except any that an order of spins or orbitals brings, so the crystal may be unstable against one.", "The values with spin–orbit coupling rest on a further run, with no atom moved. All the others leave it out. In our tests on six compounds, our DFT code and VASP differed by 0.01 eV per atom on average in the coupling's effect on the formation energy.", "The hull is built from a list of measured and predicted phases of these elements, in the same method. Most of those were relaxed by a learned potential and then loosely by DFT, which in a few left the potential's cell as it was.", "In our tests the cohesive energies of 22 transition metals missed by 0.4 eV per atom on average, and a compound carries its elements' errors in proportion.", "The states at the Fermi level are averaged over about 0.1 eV.", "A label such as Mg1 counts that element's sites, in the structure's order.", "Our list of phases has no other structure of this formula, so none was compared."], "values": {"formation_energy_eV_per_atom": -0.664, "energy_above_hull_meV_per_atom": 81, "cohesive_energy_eV_per_atom": 4.44, "band_gap_eV": 0.0, "states_at_fermi_level_per_eV_per_atom": 0.29, "unenhanced_sommerfeld_coefficient_mJ_per_K2_per_mol_of_atoms": 0.69, "density_g_per_cm3": 9.4, "volume_Å3_per_atom": 16.87, "magnetic_order": "none", "formation_energy_with_spin_orbit_eV_per_atom": -0.649, "band_gap_with_spin_orbit_eV": 0.0, "states_at_fermi_level_with_spin_orbit_per_eV_per_atom": 0.3, "dimensions_of_bonding": 3, "is_polar": false, "nearest_neighbours_Å": {"Pt–P": 2.27, "Pd–P": 2.34, "Mg–Pd": 2.75, "Mg–Pt": 2.75}, "neighbours": {"Mg1": "4 Pt at 2.75 Å [square]", "Mg2": "8 Pd (2 at 2.75, 4 at 2.76 and 2 at 2.93 Å), 2 Pt at 2.77 Å and 2 Mg at 3.04 Å [cuboctahedron]", "Pd1": "2 P at 2.34 Å (115° apart), 2 Mg at 2.75 Å, 4 Pt at 2.76 Å and 2 Pd at 2.91 Å", "Pd2": "6 Mg (4 at 2.76 and 2 at 2.93 Å), 4 Pd (2 at 2.77 and 2 at 2.91 Å) and 2 Pt at 2.87 Å [cuboctahedron]", "Pt1": "2 P at 2.27 Å (180° apart) and 4 Mg at 2.75 Å", "Pt2": "2 P at 2.31 Å (113° apart), 6 Pd (4 at 2.76 and 2 at 2.87 Å) and 2 Mg at 2.77 Å", "P": "3 Pt (1 at 2.27 and 2 at 2.31 Å) and 2 Pd at 2.34 Å"}, "shortest_distances_of_other_pairs_Å": {"Pt–Pt": 3.86}, "lowest_mixture_of_other_formulas": [{"formula": "Mg3Pd20P6", "space_group": "Fm-3m", "share_of_atoms": 0.483, "formation_energy_eV_per_atom": -0.609, "structure_is_from": "Alexandria"}, {"formula": "MgPt", "space_group": "P4/mmm", "share_of_atoms": 0.391, "formation_energy_eV_per_atom": -0.912, "structure_is_by_analogy": true}, {"formula": "PtP2", "space_group": "Pa-3", "share_of_atoms": 0.093, "formation_energy_eV_per_atom": -0.794, "structure_is_from": "the Materials Project"}, {"formula": "MgPt5P", "space_group": "P4/mmm", "share_of_atoms": 0.033, "formation_energy_eV_per_atom": -0.643, "structure_is_from": "the Materials Project"}], "energy_above_that_mixture_meV_per_atom": 81}, "structure": {"cell": {"a": 3.856, "b": 26.685, "c": 3.935}, "sites": [["Mg", "2a", 0, 0, 0], ["Mg", "4i", 0, 0.206, 0], ["Pd", "4i", 0, 0.3675, 0], ["Pd", "4j", 0, 0.2872, 0.5], ["Pt", "2c", 0.5, 0, 0.5], ["Pt", "4j", 0, 0.1331, 0.5], ["P", "4j", 0, 0.4148, 0.5]], "relaxed_in": "r²SCAN", "before_relaxation": {"source": "a calculated one from the Alexandria database", "space_group": "Amm2", "cell": {"a": 3.98, "b": 3.877, "c": 26.894}, "sites": [["Mg", "2a", 0, 0, 0], ["Mg", "2a", 0, 0, 0.2038], ["Mg", "2a", 0, 0, 0.4118], ["Pd", "2a", 0, 0, 0.5738], ["Pd", "2a", 0, 0, 0.838], ["Pd", "2b", 0.5, 0, 0.4931], ["Pd", "2b", 0.5, 0, 0.9187], ["Pt", "2b", 0.5, 0, 0.0728], ["Pt", "2b", 0.5, 0, 0.339], ["Pt", "2b", 0.5, 0, 0.7059], ["P", "2b", 0.5, 0, 0.6209], ["P", "2b", 0.5, 0, 0.791]]}}, "notes_on_the_results": {"notes": ["The crystal's relaxation began in space group Amm2 with 12 atoms in the primitive cell, and ended within 0.03 Å of the higher symmetry of space group Cmmm.", "The formation energy is relative to hcp Mg, fcc Pd (ferromagnetic in r²SCAN, unlike the real metal; the moments lower that metal by about 10 meV per Pd atom), fcc Pt and black P (measured enthalpies usually start from red P or else from white P, which lies higher).", "No lower state came from starting with parallel spins.", "Its electrons could fill whole bands, but these overlap the next by at least 1.38 eV."]}, "run_times": {"relaxation_and_ground_state": ["The learned potential PET-MAD, first guess at the structure, which DFT may not use (12 atoms): 14 s on 4 vCPUs (AMD EPYC).", "Our DFT code, r²SCAN single point, 2 runs (12 atoms): 22 s (243 k-points, light settings) and 43 s (42 k-points, spin-polarised) on 4 vCPUs (Intel Xeon).", "Our DFT code, r²SCAN single point, 2 runs (12 atoms, 243 k-points, spin-polarised, light settings): 13 to 14 s each on 16 vCPUs (Intel Xeon).", "Our DFT code, r²SCAN relaxation, 2 runs (12 atoms): 18 s (196 k-points, 8 steps) and 18 s (585 k-points, 4 steps) on 16 vCPUs (AMD EPYC).", "Our DFT code, r²SCAN single point with band energies (12 atoms, 200 k-points, bands at 204 k-points): 15 s on 16 vCPUs (AMD EPYC).", "Our DFT code, r²SCAN single point with density of states (12 atoms, 160 k-points, 1,280-point k-mesh for the density of states): 19 s on 16 vCPUs (AMD EPYC).", "Our DFT code, r²SCAN+SOC single point with density of states (12 atoms, 160 k-points, 1,280-point k-mesh for the density of states): 55 s on 16 vCPUs (AMD EPYC).", "Together these used 46 vCPU-minutes."]}}